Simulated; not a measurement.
{"material": "Fm-3m ScSb(100) on Fm-3m LuS(100)", "family": "joints between two conductors", "design": {"substrate": "LuS", "film": "ScSb", "fit": 1}, "method": "One abrupt interface between two stoichiometric slabs in vacuum, at 0 K, with the film strained to the substrate. Each crystal was relaxed beforehand in r²SCAN+rVV10 in VASP. The learned potential PET-MAD ranked its faces and endings, and with D3 chose the arrangement, and but for a ferromagnet set the film's thinning and inner displacements and each slab's far face, which DFT holds as they are. r²SCAN+rVV10 in our DFT code (PAW, 480 eV, dipole correction) relaxed up to 6 Å on each side of the interface, and the same atoms of each slab alone, for up to three pairs of endings. The values are those of the pair with the highest work of separation less what its two cuts cost in the potential.", "check_against_measurements": {"summary": "The works were compared with published values for 30 pairs. The 6 pairs of solid elements, whose values rest on estimated surface energies, were 0.27 J/m² off (root mean square), but the 24 of a metal on a carbide, nitride or boride, mostly measured as liquid drops and then raised by 28% (the median by which the solid metals' calculated surface energies exceed their liquids' measured surface tensions), were 1.3 J/m² too high on average, and their differences hardly beat predicting none (1.15 against 1.26 J/m²). The work functions of 41 faces, nearly all of elements, were 0.31 eV off, and 0.11 eV too low on average. Works between other compounds, and the distance, are unchecked. About a fifth of the library was added after this comparison: most of its magnets, ordered alloys and semimetals, every crystal of over 24 atoms, and those with Pr, Nd or a noble gas.", "properties": {"work of separation": {"bar": "missed, with an error in a change of 1.18 J/m², against a bar of 0.45 and 1.44 for predicting no change", "least_change_taken_as_resolved": "1.45 J/m²"}, "contact potential": {"bar": "missed, with an error in a change of 0.41 eV, against a bar of 0.30 and 0.82 for predicting no change", "least_change_taken_as_resolved": "0.45 eV"}}}, "known_limit": "Where our DFT code holds a lanthanide's 4f shell in the core, it uses pslibrary's PAW files with an added f projector. That projector was set by agreement with VASP, so a repeat in VASP isn't wholly independent.", "warnings": ["The 4f electrons of Lu are held in the core, as for a trivalent atom.", "Nothing tests whether the two crystals would react, or whether this interface could be grown. Other faces, endings or oxygen contents can give very different values."], "substrate": {"formula": "LuS", "space_group": "Fm-3m", "lattice_lengths_A": [5.339, 5.339, 5.339], "face": "(100)", "cells_in_the_ending": 1, "outer_planes_before_relaxing": "LuS, LuS at 2.7 Å", "bare_work_function_eV": 2.39}, "film": {"formula": "ScSb", "space_group": "Fm-3m", "lattice_lengths_A": [5.872, 5.872, 5.872], "face": "(100)", "cells_in_the_ending": 1, "outer_planes_before_relaxing": "ScSb, ScSb at 2.9 Å", "bare_work_function_eV": 4.3}, "fit": "4 cells of ScSb(100) on 5 of LuS(100), with [01-1] along [01-3], in 71.3 Å² and 82 atoms; the film is strained by +1.7% and +1.7% in the plane and −0.4% along its normal", "values": {"work_of_separation_J_per_m2": 0.95, "shortest_distance_across_A": 3.01, "contact_potential_eV": 1.91}, "standard_errors": {}, "definitions": {"work_of_separation_J_per_m2": "The energy to part the interface into two relaxed slabs, with the film still strained.", "shortest_distance_across_A": "The shortest distance between an atom of the substrate and one of the film.", "contact_potential_eV": "The film's work function less the substrate's, on the bare faces that join."}, "search": ["the learned potential PET-MAD, with D3's dispersion, relaxed 32 placings, and has a work of separation of 1.05 J/m² for this one", "LuS ends, before relaxing and in one cell of its face, in LuS, LuS at 2.7 Å", "ScSb ends, before relaxing and in one cell of its face, in ScSb, ScSb at 2.9 Å"], "other_endings": [], "bonding": "shortest distance across 3.01 Å (Sb–Lu, the film's atom first); contacts within 1.17 times their covalent radii and 0.7 Å of both atoms' shortest: Sb–Lu 7.0 per nm² at 3.01–3.41 Å, Sc–Lu 5.6 per nm² at 3.56–3.57 Å", "structure": {"cell_A": [[3.776, 7.551, 0.0], [-7.551, 3.776, 0.0], [0.0, 0.0, 36.0]], "symbols": "Lu S Lu S Lu S Lu S Lu S Lu S Lu S Lu S Lu S Lu S Lu S Lu S Lu S Lu S Lu S Lu S Lu S Lu S Lu S Lu S Lu S Lu S Lu S Lu S Lu S Sc Sb Sc Sb Sc Sb Sc Sb Sc Sb Sc Sb Sc Sb Sc Sb Sc Sb Sc Sb Sc Sb Sc Sb Sc Sb Sc Sb Sc Sb Sc Sb", "substrate_atoms": 50, "positions_from_the_learned_potential_A": [[-3.77, 3.77, 6.87], [-1.89, 5.66, 6.55], [-1.89, 5.66, 9.38], [-3.78, 3.78, 9.44], [-3.78, 3.78, 12.07], [-1.89, 5.66, 12.07], [-1.9, 5.65, 14.73], [-3.8, 3.78, 14.83], [-3.84, 3.69, 17.68], [-1.98, 5.65, 17.39], [-3.77, 7.55, 6.87], [-1.89, 9.44, 6.55], [-1.89, 9.44, 9.38], [-3.78, 7.55, 9.44], [-3.78, 7.55, 12.07], [-1.89, 9.44, 12.07], [-1.88, 9.43, 14.73], [-3.78, 7.55, 14.81], [-3.78, 7.55, 17.62], [-1.87, 9.36, 17.39], [-3.77, 11.32, 6.87], [-5.66, 5.66, 6.55], [-5.66, 5.66, 9.38], [-0.0, 0.0, 9.44], [0.0, 0.0, 12.07], [-5.66, 5.66, 12.07], [-5.68, 5.68, 14.72], [-7.53, 3.78, 14.83], [-7.49, 3.85, 17.65], [-5.69, 5.74, 17.38], [0.0, 3.77, 6.87], [1.89, 5.66, 6.55], [1.89, 5.66, 9.38], [-0.0, 3.78, 9.44], [0.0, 3.78, 12.07], [1.89, 5.66, 12.07], [1.9, 5.68, 14.73], [-0.0, 3.8, 14.83], [-0.09, 3.84, 17.66], [1.96, 5.68, 17.39], [0.0, 7.55, 6.87], [-1.89, 1.89, 6.55], [-1.89, 1.89, 9.38], [-0.0, 7.55, 9.44], [0.0, 7.55, 12.07], [-1.89, 1.89, 12.07], [-1.89, 1.89, 14.64], [-0.0, 7.54, 14.83], [0.08, 7.49, 17.69], [-1.89, 1.89, 17.18], [-1.93, 1.9, 29.17], [-0.98, 8.5, 29.45], [-0.98, 8.5, 26.44], [-1.92, 1.89, 26.36], [-1.93, 1.9, 23.42], [-0.98, 8.5, 23.54], [-1.01, 8.54, 20.75], [-1.94, 1.9, 20.33], [-0.04, 5.67, 29.17], [-2.87, 4.73, 29.45], [-2.87, 4.72, 26.44], [-0.04, 5.67, 26.36], [-0.03, 5.67, 23.43], [-2.87, 4.72, 23.54], [-2.81, 4.76, 20.75], [-0.03, 5.67, 20.35], [-5.7, 3.78, 29.17], [2.8, 6.61, 29.45], [2.8, 6.61, 26.44], [-5.7, 3.78, 26.36], [-5.7, 3.78, 23.43], [2.8, 6.63, 23.54], [2.76, 6.6, 20.75], [-5.7, 3.79, 20.35], [-3.81, 7.56, 29.17], [0.91, 2.84, 29.45], [0.91, 2.83, 26.44], [-3.81, 7.55, 26.36], [-3.81, 7.56, 23.49], [0.89, 2.84, 23.54], [0.92, 2.8, 20.75], [-3.82, 7.56, 20.56]], "relaxed_positions_A": [[-3.77, 3.77, 6.87], [-1.89, 5.66, 6.55], [-1.89, 5.66, 9.38], [-3.78, 3.78, 9.44], [-3.78, 3.78, 12.07], [-1.89, 5.66, 12.07], [-1.91, 5.64, 14.79], [-3.79, 3.78, 14.78], [-3.87, 3.72, 17.49], [-1.98, 5.64, 17.45], [-3.77, 7.55, 6.87], [-1.89, 9.44, 6.55], [-1.89, 9.44, 9.38], [-3.78, 7.55, 9.44], [-3.78, 7.55, 12.07], [-1.89, 9.44, 12.07], [-1.87, 9.42, 14.79], [-3.78, 7.55, 14.77], [-3.78, 7.55, 17.51], [-1.87, 9.35, 17.46], [-3.77, 11.32, 6.87], [-5.66, 5.66, 6.55], [-5.66, 5.66, 9.38], [-0.0, 0.0, 9.44], [0.0, 0.0, 12.07], [-5.66, 5.66, 12.07], [-5.68, 5.68, 14.78], [-7.54, 3.77, 14.77], [-7.46, 3.82, 17.49], [-5.69, 5.75, 17.44], [0.0, 3.77, 6.87], [1.89, 5.66, 6.55], [1.89, 5.66, 9.38], [-0.0, 3.78, 9.44], [0.0, 3.78, 12.07], [1.89, 5.66, 12.07], [1.9, 5.68, 14.79], [0.0, 3.79, 14.77], [-0.05, 3.88, 17.48], [1.97, 5.69, 17.45], [0.0, 7.55, 6.87], [-1.89, 1.89, 6.55], [-1.89, 1.89, 9.38], [-0.0, 7.55, 9.44], [0.0, 7.55, 12.07], [-1.89, 1.89, 12.07], [-1.89, 1.89, 14.7], [-0.0, 7.54, 14.78], [0.05, 7.46, 17.5], [-1.89, 1.89, 17.26], [-1.93, 1.9, 29.19], [-0.99, 8.51, 29.47], [-0.99, 8.5, 26.46], [-1.93, 1.9, 26.38], [-1.94, 1.9, 23.48], [-0.99, 8.5, 23.54], [-1.0, 8.55, 20.72], [-1.94, 1.9, 20.51], [-0.05, 5.68, 29.19], [-2.88, 4.73, 29.47], [-2.87, 4.73, 26.46], [-0.05, 5.67, 26.38], [-0.04, 5.67, 23.46], [-2.88, 4.73, 23.54], [-2.83, 4.75, 20.74], [-0.03, 5.67, 20.36], [-5.71, 3.79, 29.19], [2.79, 6.62, 29.47], [2.79, 6.62, 26.46], [-5.71, 3.79, 26.38], [-5.71, 3.79, 23.46], [2.8, 6.62, 23.54], [2.75, 6.61, 20.73], [-5.7, 3.79, 20.36], [-3.82, 7.56, 29.19], [0.9, 2.84, 29.47], [0.9, 2.84, 26.46], [-3.82, 7.56, 26.38], [-3.82, 7.56, 23.48], [0.9, 2.85, 23.54], [0.91, 2.8, 20.74], [-3.82, 7.56, 20.52]], "largest_force_eV_per_A": 0.03}, "run_times": ["structure search with the learned potential PET-MAD and D3 (82 atoms): 79 s on 16 vCPUs (AMD EPYC).", "r²SCAN+rVV10 relaxation of a slab in our DFT code, 2 runs (50 to 82 atoms): 141 to 209 s each on 16 vCPUs (AMD EPYC, Intel Xeon).", "r²SCAN+rVV10 single point of a slab in our DFT code, 2 runs (50 to 82 atoms): 57 to 271 s each on 16 vCPUs (AMD EPYC).", "r²SCAN+rVV10 relaxation of a slab in our DFT code (32 atoms): 47 s on 16 vCPUs (Intel Xeon).", "r²SCAN+rVV10 single point of a slab in our DFT code (32 atoms): 12 s on 16 vCPUs (AMD EPYC)."]}